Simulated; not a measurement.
{"formula": "C12H8AgF6N6P", "space_group": "P-1", "property": "refractive index and optical absorption", "method": {"name": "r²SCAN+rVV10 by independent particles, moved to HSE06's gap, without excitons, local fields, phonons or spin–orbit coupling", "program": "dft", "known_error": "In our tests on 54 crystals with direct gaps over 1.2 eV, it missed the refractive index measured below the gap by 3% on average, while Abbe numbers were about a quarter too high, and absorption near the edge was often only half the measured."}, "notes": ["The onsets share the error of HSE06's gap. In our tests on 80 compounds of Cu or Ag, HSE06 missed the measured gap by 0.35 eV on average, and was usually too narrow.", "Coordinates of k are in the reciprocal axes of the conventional cell.", "The remaining notes are on the crystal's structure and ground state.", "r²SCAN+rVV10 puts Cu's and Ag's filled d levels too high, so such a compound's gap is typically 0.6 to 1.1 eV too narrow, and can close."], "caution": "Some of these results are doubtful; see the notes after them.", "values": {"refractive_index_at_long_wavelengths": 1.89, "electronic_permittivity": 3.66, "refractive_index_at_589_nm": 1.47, "refractive_index_at_589_nm_by_polarisation": {"at 13° from b": 0.83, "at 40° from c": 1.53, "at 25° from a": 2.06}, "birefringence_at_long_wavelengths": 0.762, "birefringence_at_589_nm": 1.23, "abbe_number": null, "onset_of_direct_absorption_at_1_per_μm_eV": 1.62, "onset_above_band_gap_eV": 0.02, "onset_of_direct_absorption_at_10_per_μm_eV": 1.63, "direct_absorption_at_589_nm_per_μm": 1.3, "efficiency_of_an_ideal_solar_cell_0.5_μm_thick_by_direct_absorption_percent": 20.7}, "structure": {"cell": {"a": 7.39, "b": 7.347, "c": 7.712, "alpha": 64.16, "beta": 75.63, "gamma": 85.45}, "sites": [["Ag", "1a", 0, 0, 0], ["C", "2i", 0.1434, 0.6202, 0.9255], ["C", "2i", 0.3077, 0.7584, 0.8454], ["C", "2i", 0.3695, 0.1552, 0.313], ["C", "2i", 0.396, 0.9768, 0.291], ["C", "2i", 0.4271, 0.0614, 0.7988], ["C", "2i", 0.4801, 0.7094, 0.7564], ["P", "1g", 0, 0.5, 0.5], ["N", "2i", 0.0263, 0.3007, 0.0509], ["N", "2i", 0.1734, 0.4246, 0.9731], ["N", "2i", 0.282, 0.9321, 0.8656], ["H", "2i", 0.2338, 0.1891, 0.3831], ["H", "2i", 0.2823, 0.8682, 0.3414], ["H", "2i", 0.3994, 0.1984, 0.8201], ["H", "2i", 0.5048, 0.4313, 0.2582], ["F", "2i", 0.0448, 0.6635, 0.5733], ["F", "2i", 0.1433, 0.3469, 0.6173], ["F", "2i", 0.1695, 0.5977, 0.304]], "relaxed_in": "r²SCAN+rVV10", "starting_structure": "a measured one from the Crystallography Open Database"}, "ground_state": {"method": "r²SCAN+rVV10", "program": "dft", "energy_above_hull_meV_per_atom": 275, "magnetic_order": "none"}, "notes_on_the_results": {"notes": ["Every transition is moved up by 1.08 eV, which makes the least direct gap 1.62 eV, as in HSE06. That is also its band gap, to within 0.02 eV.", "The transition across r²SCAN+rVV10's least direct gap, at the zone-boundary point k = (0, 0, 0.5), is weak: its Kane energy 2|p|²/m is 0.17 eV, as a mean over polarisations. No transition at that point up to 3.0 eV higher has a mean Kane energy of 1 eV. But absorption is strong just above that gap, so the transition across the least direct gap doesn't describe the edge.", "Some polarisation reaches 1 per μm at 1.62 eV, but from 2.57 to 3.38 eV none does, and only at 4.04 eV do they all. The first polarisation lies at 3° from b and the last at 10° from c, 70° apart. In between, the strongest absorption falls back to 0.00 per μm, at 3.24 eV.", "Up to 9 eV, the mean ε₂, smoothed, has 5 peaks, of which the lowest in energy and the most prominent are 4.3 at 1.7 eV, 4.4 at 4.3 eV, 2.7 at 6.0 eV and 2.6 at 7.0 eV.", "Light of 589 nm lies above the direct gap, so the index there is the real part of a complex one, which we haven't tested and which can change fast with the wavelength. The mean index rises by 0.3488 from 656 to 486 nm, for an Abbe number of 1.4, which doesn't count, since the crystal absorbs at or near those wavelengths.", "The mean indices, the absorption, its onsets and the efficiency are from n and k averaged over the three principal polarisations, whose permittivities are the eigenvalues of the complex tensor. The electronic permittivity is the mean of those eigenvalues in the static limit, and so needn't be the mean index squared. At 589 nm the three polarisations have indices of 0.83, 1.53 and 2.06, and coefficients 4πk/λ of 3.9, 0.01 and 0.06 per μm. The onsets that are given for single polarisations are for linear ones, which needn't be these. Where the polarisations differ much, a real film or powder can be far from their mean, depending on its grains' size and orientation.", "Sunlight (AM1.5G) offers 25.4 mA/cm² above the band gap of 1.60 eV, of which a film 500 nm thick on a mirror, with no reflection at its front, absorbs 17.4. With only the radiative loss of a perfect absorber with that gap, a film's efficiency would be 20.7%. That is as uncertain as the absorption near the edge.", "The shift exceeds the gap that it corrects, so the strength of the absorption near the edge is uncertain. Local fields would lower the index and the absorption most for light polarised perpendicular to its chains."]}, "run_times": {"this_property": ["HSE06 single point with band energies (34 atoms, 48 k-points, bands at 7 k-points): 34 s on 32 vCPUs (AMD EPYC).", "r²SCAN+rVV10 single point with independent-particle optics, 2 runs (34 atoms, 100 k-points): 34 s (1 k-point for the optics, 42 empty bands) and 12 min (86 empty bands) on 16 vCPUs (AMD EPYC).", "Together these used 3.6 vCPU-hours."]}}